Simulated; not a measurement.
{"formula": "Th3Ga2", "space_group": "P4/mbm", "property": "Bader charges", "method": {"name": "r²SCAN, with Bader's analysis of the density", "program": "our DFT code", "known_error": "In our tests on over 100 crystals, our DFT code's and VASP's mean charges of an element differed by 0.01 e in the median, and by about 0.3 e at most, in perchlorates, where our DFT code's match a calculation with all the electrons."}, "notes": ["Sites are numbered by element in the order of the structure's list, and are given only where an element's atoms differ by 0.05 e or more.", "A Bader charge is not an oxidation state: in a salt it's usually smaller, and in an alloy it also counts how the atoms share the space.", "Our own script averages the atoms' charges, and gives any maximum of the density on a bond between two like atoms of a non-metal or metalloid to those atoms.", "Electrons between the atoms, as in an electride, count as an atom's unless the density has a maximum there.", "The values leave out spin–orbit coupling."], "caution": "The crystal's structure or ground state is in some doubt; see the notes after the results.", "structure": {"cell": {"a": 7.97, "c": 4.284}, "sites": [["Th", "2a", 0, 0, 0], ["Th", "4h", 0.1773, 0.6773, 0.5], ["Ga", "4g", 0.3836, 0.8836, 0]], "relaxed_in": "r²SCAN", "starting_structure": "a measured one from the Crystallography Open Database"}, "values": {"mean_charges_e": {"Th": 0.92, "Ga": -1.38}, "charges_of_unlike_sites_e": {"Th1": 0.63, "Th2": 1.07}, "mean_basin_volumes_Å3": {"Th": 28.8, "Ga": 24.9}}, "ground_state": {"method": "r²SCAN", "program": "our DFT code", "energy_above_hull_meV_per_atom": 29, "magnetic_order": "ferromagnetic", "kind_of_order_is_decided_in_this_method": false}, "notes_on_the_results": {"notes": ["The remaining notes are on the crystal's structure and ground state.", "Learned potentials relaxed some other structures of this formula and put them higher, and DFT didn't calculate them, so one may still be lower.", "The magnetic order is undecided, since the lowest states are too close to rank with confidence. DFT often gives a metal weak moments that the real one lacks, so this one's may not be real."]}, "run_times": {"this_property": ["Our DFT code, r²SCAN single point with Bader charges, 2 runs (10 atoms, 350 k-points, spin-polarised): 34 to 40 s each on 16 vCPUs (AMD EPYC)."]}}